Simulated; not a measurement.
{"formula": "Cs6Cl5F", "space_group": "C2/m", "property": "orbital make-up of the electronic states", "method": {"name": "r²SCAN+rVV10, with Löwdin's projections of the states", "program": "our DFT code", "known_error": "In our tests on 61 crystals, our DFT code and VASP agreed within 0.05 eV on a centre and 1 point on a share nine times in ten, but another choice of orbitals often changes a share by 10 to 60% of itself, and typically moves a centre by 0.1 eV, or by 0.3 for an early metal's d and 0.7 for a metal's p."}, "notes": ["Our DFT code projects the states on free atoms' orbitals, made orthogonal by Löwdin's method, and our own script averages over energy, so counts and shares are approximate.", "A shell's centre is the mean energy of the middle 80% of its filled states, over all its element's atoms, and its marks are the means around their 10% and 90% points. Its count includes its share of the bonds, so a formally empty shell has one too.", "What a shell has below the lowest energy that is counted, as in the 2s bands of N, O and F, is left out, so its count can be short.", "Energies are from the valence-band top, and states are counted down to −12 eV, or −17 for Cs 5p. A shell may have gaps between its marks, so its centre is a mean and needn't be a level. Weight in a distant band can pull a mark far out, and the centre too.", "The shares of the highest filled and the lowest empty state are means over any states that are degenerate with them. Those within 0.3 eV can differ, since a flatter band nearby can outweigh that state.", "The empty d shell of Cs isn't projected on, so the other atoms' shares take in part of that weight.", "These states are calculated without spin–orbit coupling, which would split Cs 5p.", "The remaining notes are on the crystal's structure and ground state.", "The gap of a halide in r²SCAN+rVV10 is typically 25 to 35% too narrow, by our tests."], "caution": "Some of these results are doubtful; see the notes after them.", "structure": {"cell": {"a": 8.288, "b": 14.347, "c": 8.253, "beta": 109.76}, "sites": [["Cs", "4i", 0.2763, 0, 0.7367], ["Cs", "8j", 0.2303, 0.3465, 0.7332], ["Cl", "2a", 0, 0, 0], ["Cl", "4g", 0, 0.3233, 0], ["Cl", "4h", 0, 0.1639, 0.5], ["F", "2d", 0, 0.5, 0.5]], "relaxed_in": "r²SCAN+rVV10", "starting_structure": "a calculated one from the Alexandria database"}, "values": {"filled_shells": {"Cs 5p": {"electrons_per_atom": 6.0, "centre_eV": -5.87, "lower_mark_eV": -6.2, "upper_mark_eV": -5.7}, "Cl 3p": {"electrons_per_atom": 5.8, "centre_eV": -0.31, "lower_mark_eV": -0.6, "upper_mark_eV": -0.1}, "F 2p": {"electrons_per_atom": 5.9, "centre_eV": -0.69, "lower_mark_eV": -0.8, "upper_mark_eV": -0.4}}, "shares_within_0.3_eV_of_the_valence_band_top_percent": {"Cl 3p": 93, "F 2p": 2, "the rest": 5}, "shares_within_0.3_eV_of_the_conduction_band_bottom_percent": {"Cl 3p": 1, "the rest": 99}, "shares_of_the_highest_filled_state_percent": {"Cl 3p": 94, "F 2p": 1, "the rest": 4}, "shares_of_the_lowest_empty_state_percent": {"the rest": 100}}, "ground_state": {"method": "r²SCAN+rVV10", "program": "our DFT code", "energy_above_hull_meV_per_atom": 54, "magnetic_order": "none"}, "notes_on_the_results": {"notes": ["The highest energy at which Cs 5p holds most of the states is −5.60 eV, and the next band begins 4.75 eV above that.", "The rest of the states lies in shells that aren't named, such as most elements' outer s, or in no orbital, as between the atoms. At the conduction-band bottom it is so large that the named shells are a poor description. Most metals' empty p shells aren't projected on, so their neighbours' counts and shares take in part of that weight."]}, "run_times": {"this_property": ["Our DFT code, r²SCAN+rVV10 single point with density of states (12 atoms, 4×4×4 k-mesh, 448-point k-mesh for the density of states): 38 s on 16 vCPUs (Intel Xeon)."]}}